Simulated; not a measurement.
{"series": "A molecule breaks one of a surface atom's bonds (the etchant: H₂O; the proton's relay: H₂O; the surface: Ge(110), with one H on each top Ge atom; the site: 1; the bond: to *GeH (a chain bond); the atom's bonds to the solid: 3)", "what_changes": "the atom's end groups", "about": "These values are gathered from the members' own records, and the series may have further members that aren't given here. A pair of members is compared in the methods that have both. The methods disagree on it if two put it in opposite orders, each by more than any stated margin, and it's otherwise too close to tell if one is within that margin. Signs are counted likewise. A percentage is null where the mean size is within the margin. Agreement between methods doesn't show that they're right.", "quantities": [{"quantity": "the barrier from the lowest earlier minimum on the surface to the saddle, in eV", "methods_and_checks": ["Plane-wave PAW DFT on slabs in VASP 6.6.1, with no zero-point terms. A learned potential proposed the structures, r²SCAN+rVV10 converged them, and any other method is a single point on those. Where 17 saddles from the same search were set against experiments, mostly for small molecules on silicon and metals, r²SCAN+rVV10's energy from the gas was off by 0.38 eV on average (70% of their mean size), and too low in 16. Against seven measured activation energies of eliminations from silanes, halodisilanes and germanes in the gas, r²SCAN+rVV10 with zero-point terms was off by 0.18 eV on average (8%), and missed our mark on the changes between like reactions (0.28 eV off, or about 100% of their mean size). On those molecules ωB97M-V (7%) and CCSD(T) (5%) met our marks. The highest step of one atom's removal didn't predict the measured activation energies of eight whole etches of Si and SiO₂, and missed our mark. Three of those, all by halogens or their atoms, had a stage for which no path to a stable product was found, and the other five were off by 0.8 eV on average (about 80%). These checks, and any counts of repeated searches, are from calculations in our DFT code, another code. The quickest 26 of 28 steps that were searched afresh in both codes had the same sort of outcome, though in one a search found only a part of the path. Their r²SCAN+rVV10 barriers and other energies differed by a mean 0.018 eV (under 2%), and by at most 0.05 eV but for two reaction energies (0.13 and 0.28 eV), whose searches probably found different products. The other 2 weren't compared. RPBE has no dispersion term, so can put a state that dispersion binds, as it does a large adsorbed molecule, far too high. The methods' agreement is therefore also counted without it. A value “on a cluster” is a hybrid's on the slab, corrected to the named method on a cluster that is cut from it, and so isn't independent of that hybrid's."], "members": [{"member": "(OH)", "note": "Its own record lists a doubt.", "r²SCAN+rVV10": 2.33, "HSE06-D3(BJ)": 2.51, "rev-vdW-DF2": 2.25, "RPBE": 2.77, "ωB97M-V on a cluster": 2.58}, {"member": "H", "r²SCAN+rVV10": 1.97, "HSE06-D3(BJ)": 2.11, "rev-vdW-DF2": 1.9, "RPBE": 2.4, "ωB97M-V on a cluster": 2.23}], "agreement": {"margin": 0.03, "all methods but RPBE and ωB97M-V on a cluster": {"on_each_member's_sign": {"agree": 2, "disagree": 0}, "on_each_pair's_order": {"agree": 1, "disagree": 0}}, "all methods": {"on_each_member's_sign": {"agree": 2, "disagree": 0}, "on_each_pair's_order": {"agree": 1, "disagree": 0}}, "HSE06-D3(BJ) against r²SCAN+rVV10": {"on_each_member's_sign": {"agree": 2, "disagree": 0}, "on_each_pair's_order": {"agree": 1, "disagree": 0}, "mean_difference": 0.16, "mean_absolute_difference_as_percent_of_the_mean_size": 7.4, "mean_absolute_difference_in_changes_between_members_as_percent_of_their_mean_size": 11.1}, "rev-vdW-DF2 against r²SCAN+rVV10": {"on_each_member's_sign": {"agree": 2, "disagree": 0}, "on_each_pair's_order": {"agree": 1, "disagree": 0}, "mean_difference": -0.075, "mean_absolute_difference_as_percent_of_the_mean_size": 3.5, "mean_absolute_difference_in_changes_between_members_as_percent_of_their_mean_size": 2.8}, "RPBE against r²SCAN+rVV10": {"on_each_member's_sign": {"agree": 2, "disagree": 0}, "on_each_pair's_order": {"agree": 1, "disagree": 0}, "mean_difference": 0.435, "mean_absolute_difference_as_percent_of_the_mean_size": 20.2, "mean_absolute_difference_in_changes_between_members_as_percent_of_their_mean_size": 2.8}, "ωB97M-V on a cluster against r²SCAN+rVV10": {"on_each_member's_sign": {"agree": 2, "disagree": 0}, "on_each_pair's_order": {"agree": 1, "disagree": 0}, "mean_difference": 0.255, "mean_absolute_difference_as_percent_of_the_mean_size": 11.9, "mean_absolute_difference_in_changes_between_members_as_percent_of_their_mean_size": 2.8}}}, {"quantity": "the largest rise on the whole way from the reactants to the products, any desorption included, in eV", "methods_and_checks": ["Plane-wave PAW DFT on slabs in VASP 6.6.1, with no zero-point terms. A learned potential proposed the structures, r²SCAN+rVV10 converged them, and any other method is a single point on those. Where 17 saddles from the same search were set against experiments, mostly for small molecules on silicon and metals, r²SCAN+rVV10's energy from the gas was off by 0.38 eV on average (70% of their mean size), and too low in 16. Against seven measured activation energies of eliminations from silanes, halodisilanes and germanes in the gas, r²SCAN+rVV10 with zero-point terms was off by 0.18 eV on average (8%), and missed our mark on the changes between like reactions (0.28 eV off, or about 100% of their mean size). On those molecules ωB97M-V (7%) and CCSD(T) (5%) met our marks. The highest step of one atom's removal didn't predict the measured activation energies of eight whole etches of Si and SiO₂, and missed our mark. Three of those, all by halogens or their atoms, had a stage for which no path to a stable product was found, and the other five were off by 0.8 eV on average (about 80%). These checks, and any counts of repeated searches, are from calculations in our DFT code, another code. The quickest 26 of 28 steps that were searched afresh in both codes had the same sort of outcome, though in one a search found only a part of the path. Their r²SCAN+rVV10 barriers and other energies differed by a mean 0.018 eV (under 2%), and by at most 0.05 eV but for two reaction energies (0.13 and 0.28 eV), whose searches probably found different products. The other 2 weren't compared. RPBE has no dispersion term, so can put a state that dispersion binds, as it does a large adsorbed molecule, far too high. The methods' agreement is therefore also counted without it. A value “on a cluster” is a hybrid's on the slab, corrected to the named method on a cluster that is cut from it, and so isn't independent of that hybrid's."], "members": [{"member": "(OH)", "note": "Its own record lists a doubt.", "r²SCAN+rVV10": 2.33, "HSE06-D3(BJ)": 2.51, "rev-vdW-DF2": 2.25, "RPBE": 2.77, "ωB97M-V on a cluster": 2.58}, {"member": "H", "r²SCAN+rVV10": 1.97, "HSE06-D3(BJ)": 2.11, "rev-vdW-DF2": 1.9, "RPBE": 2.4, "ωB97M-V on a cluster": 2.23}], "agreement": {"margin": 0.03, "all methods but RPBE and ωB97M-V on a cluster": {"on_each_member's_sign": {"agree": 2, "disagree": 0}, "on_each_pair's_order": {"agree": 1, "disagree": 0}}, "all methods": {"on_each_member's_sign": {"agree": 2, "disagree": 0}, "on_each_pair's_order": {"agree": 1, "disagree": 0}}, "HSE06-D3(BJ) against r²SCAN+rVV10": {"on_each_member's_sign": {"agree": 2, "disagree": 0}, "on_each_pair's_order": {"agree": 1, "disagree": 0}, "mean_difference": 0.16, "mean_absolute_difference_as_percent_of_the_mean_size": 7.4, "mean_absolute_difference_in_changes_between_members_as_percent_of_their_mean_size": 11.1}, "rev-vdW-DF2 against r²SCAN+rVV10": {"on_each_member's_sign": {"agree": 2, "disagree": 0}, "on_each_pair's_order": {"agree": 1, "disagree": 0}, "mean_difference": -0.075, "mean_absolute_difference_as_percent_of_the_mean_size": 3.5, "mean_absolute_difference_in_changes_between_members_as_percent_of_their_mean_size": 2.8}, "RPBE against r²SCAN+rVV10": {"on_each_member's_sign": {"agree": 2, "disagree": 0}, "on_each_pair's_order": {"agree": 1, "disagree": 0}, "mean_difference": 0.435, "mean_absolute_difference_as_percent_of_the_mean_size": 20.2, "mean_absolute_difference_in_changes_between_members_as_percent_of_their_mean_size": 2.8}, "ωB97M-V on a cluster against r²SCAN+rVV10": {"on_each_member's_sign": {"agree": 2, "disagree": 0}, "on_each_pair's_order": {"agree": 1, "disagree": 0}, "mean_difference": 0.255, "mean_absolute_difference_as_percent_of_the_mean_size": 11.9, "mean_absolute_difference_in_changes_between_members_as_percent_of_their_mean_size": 2.8}}}, {"quantity": "the saddle's energy from the gas, in eV", "methods_and_checks": ["Plane-wave PAW DFT on slabs in VASP 6.6.1, with no zero-point terms. A learned potential proposed the structures, r²SCAN+rVV10 converged them, and any other method is a single point on those. Where 17 saddles from the same search were set against experiments, mostly for small molecules on silicon and metals, r²SCAN+rVV10's energy from the gas was off by 0.38 eV on average (70% of their mean size), and too low in 16. Against seven measured activation energies of eliminations from silanes, halodisilanes and germanes in the gas, r²SCAN+rVV10 with zero-point terms was off by 0.18 eV on average (8%), and missed our mark on the changes between like reactions (0.28 eV off, or about 100% of their mean size). On those molecules ωB97M-V (7%) and CCSD(T) (5%) met our marks. The highest step of one atom's removal didn't predict the measured activation energies of eight whole etches of Si and SiO₂, and missed our mark. Three of those, all by halogens or their atoms, had a stage for which no path to a stable product was found, and the other five were off by 0.8 eV on average (about 80%). These checks, and any counts of repeated searches, are from calculations in our DFT code, another code. The quickest 26 of 28 steps that were searched afresh in both codes had the same sort of outcome, though in one a search found only a part of the path. Their r²SCAN+rVV10 barriers and other energies differed by a mean 0.018 eV (under 2%), and by at most 0.05 eV but for two reaction energies (0.13 and 0.28 eV), whose searches probably found different products. The other 2 weren't compared. RPBE has no dispersion term, so can put a state that dispersion binds, as it does a large adsorbed molecule, far too high. The methods' agreement is therefore also counted without it. A value “on a cluster” is a hybrid's on the slab, corrected to the named method on a cluster that is cut from it, and so isn't independent of that hybrid's."], "members": [{"member": "(OH)", "note": "Its own record lists a doubt.", "r²SCAN+rVV10": 1.44, "HSE06-D3(BJ)": 1.7, "rev-vdW-DF2": 1.43, "RPBE": 2.42, "ωB97M-V on a cluster": 1.79}, {"member": "H", "r²SCAN+rVV10": 1.44, "HSE06-D3(BJ)": 1.62, "rev-vdW-DF2": 1.42, "RPBE": 2.31, "ωB97M-V on a cluster": 1.74}], "agreement": {"margin": 0.03, "all methods but RPBE and ωB97M-V on a cluster": {"on_each_member's_sign": {"agree": 2, "disagree": 0}, "on_each_pair's_order": {"agree": 0, "disagree": 0, "too_close_to_tell": 1}}, "all methods": {"on_each_member's_sign": {"agree": 2, "disagree": 0}, "on_each_pair's_order": {"agree": 0, "disagree": 0, "too_close_to_tell": 1}}, "HSE06-D3(BJ) against r²SCAN+rVV10": {"on_each_member's_sign": {"agree": 2, "disagree": 0}, "on_each_pair's_order": {"agree": 0, "disagree": 0, "too_close_to_tell": 1}, "mean_difference": 0.22, "mean_absolute_difference_as_percent_of_the_mean_size": 15.3, "mean_absolute_difference_in_changes_between_members_as_percent_of_their_mean_size": null}, "rev-vdW-DF2 against r²SCAN+rVV10": {"on_each_member's_sign": {"agree": 2, "disagree": 0}, "on_each_pair's_order": {"agree": 0, "disagree": 0, "too_close_to_tell": 1}, "mean_difference": -0.015, "mean_absolute_difference_as_percent_of_the_mean_size": 1.0, "mean_absolute_difference_in_changes_between_members_as_percent_of_their_mean_size": null}, "RPBE against r²SCAN+rVV10": {"on_each_member's_sign": {"agree": 2, "disagree": 0}, "on_each_pair's_order": {"agree": 0, "disagree": 0, "too_close_to_tell": 1}, "mean_difference": 0.925, "mean_absolute_difference_as_percent_of_the_mean_size": 64.2, "mean_absolute_difference_in_changes_between_members_as_percent_of_their_mean_size": null}, "ωB97M-V on a cluster against r²SCAN+rVV10": {"on_each_member's_sign": {"agree": 2, "disagree": 0}, "on_each_pair's_order": {"agree": 0, "disagree": 0, "too_close_to_tell": 1}, "mean_difference": 0.325, "mean_absolute_difference_as_percent_of_the_mean_size": 22.6, "mean_absolute_difference_in_changes_between_members_as_percent_of_their_mean_size": null}}}, {"quantity": "the adsorption energy, in eV", "methods_and_checks": ["Plane-wave PAW DFT on slabs in VASP 6.6.1, with no zero-point terms. A learned potential proposed the structures, r²SCAN+rVV10 converged them, and any other method is a single point on those. Where 17 saddles from the same search were set against experiments, mostly for small molecules on silicon and metals, r²SCAN+rVV10's energy from the gas was off by 0.38 eV on average (70% of their mean size), and too low in 16. Against seven measured activation energies of eliminations from silanes, halodisilanes and germanes in the gas, r²SCAN+rVV10 with zero-point terms was off by 0.18 eV on average (8%), and missed our mark on the changes between like reactions (0.28 eV off, or about 100% of their mean size). On those molecules ωB97M-V (7%) and CCSD(T) (5%) met our marks. The highest step of one atom's removal didn't predict the measured activation energies of eight whole etches of Si and SiO₂, and missed our mark. Three of those, all by halogens or their atoms, had a stage for which no path to a stable product was found, and the other five were off by 0.8 eV on average (about 80%). These checks, and any counts of repeated searches, are from calculations in our DFT code, another code. The quickest 26 of 28 steps that were searched afresh in both codes had the same sort of outcome, though in one a search found only a part of the path. Their r²SCAN+rVV10 barriers and other energies differed by a mean 0.018 eV (under 2%), and by at most 0.05 eV but for two reaction energies (0.13 and 0.28 eV), whose searches probably found different products. The other 2 weren't compared. RPBE has no dispersion term, so can put a state that dispersion binds, as it does a large adsorbed molecule, far too high. The methods' agreement is therefore also counted without it. A value “on a cluster” is a hybrid's on the slab, corrected to the named method on a cluster that is cut from it, and so isn't independent of that hybrid's."], "members": [{"member": "(OH)", "note": "Its own record lists a doubt.", "r²SCAN+rVV10": -0.9, "HSE06-D3(BJ)": -0.82, "rev-vdW-DF2": -0.82, "RPBE": -0.35, "ωB97M-V on a cluster": -0.79}, {"member": "H", "r²SCAN+rVV10": -0.54, "HSE06-D3(BJ)": -0.49, "rev-vdW-DF2": -0.48, "RPBE": -0.08, "ωB97M-V on a cluster": -0.49}], "agreement": {"margin": 0.03, "all methods but RPBE and ωB97M-V on a cluster": {"on_each_member's_sign": {"agree": 2, "disagree": 0}, "on_each_pair's_order": {"agree": 1, "disagree": 0}}, "all methods": {"on_each_member's_sign": {"agree": 2, "disagree": 0}, "on_each_pair's_order": {"agree": 1, "disagree": 0}}, "HSE06-D3(BJ) against r²SCAN+rVV10": {"on_each_member's_sign": {"agree": 2, "disagree": 0}, "on_each_pair's_order": {"agree": 1, "disagree": 0}, "mean_difference": 0.065, "mean_absolute_difference_as_percent_of_the_mean_size": 9.0, "mean_absolute_difference_in_changes_between_members_as_percent_of_their_mean_size": 8.3}, "rev-vdW-DF2 against r²SCAN+rVV10": {"on_each_member's_sign": {"agree": 2, "disagree": 0}, "on_each_pair's_order": {"agree": 1, "disagree": 0}, "mean_difference": 0.07, "mean_absolute_difference_as_percent_of_the_mean_size": 9.7, "mean_absolute_difference_in_changes_between_members_as_percent_of_their_mean_size": 5.6}, "RPBE against r²SCAN+rVV10": {"on_each_member's_sign": {"agree": 2, "disagree": 0}, "on_each_pair's_order": {"agree": 1, "disagree": 0}, "mean_difference": 0.505, "mean_absolute_difference_as_percent_of_the_mean_size": 70.1, "mean_absolute_difference_in_changes_between_members_as_percent_of_their_mean_size": 25.0}, "ωB97M-V on a cluster against r²SCAN+rVV10": {"on_each_member's_sign": {"agree": 2, "disagree": 0}, "on_each_pair's_order": {"agree": 1, "disagree": 0}, "mean_difference": 0.08, "mean_absolute_difference_as_percent_of_the_mean_size": 11.1, "mean_absolute_difference_in_changes_between_members_as_percent_of_their_mean_size": 16.7}}}, {"quantity": "the reaction energy, in eV", "methods_and_checks": ["Plane-wave PAW DFT on slabs in VASP 6.6.1, with no zero-point terms. A learned potential proposed the structures, r²SCAN+rVV10 converged them, and any other method is a single point on those. Where 17 saddles from the same search were set against experiments, mostly for small molecules on silicon and metals, r²SCAN+rVV10's energy from the gas was off by 0.38 eV on average (70% of their mean size), and too low in 16. Against seven measured activation energies of eliminations from silanes, halodisilanes and germanes in the gas, r²SCAN+rVV10 with zero-point terms was off by 0.18 eV on average (8%), and missed our mark on the changes between like reactions (0.28 eV off, or about 100% of their mean size). On those molecules ωB97M-V (7%) and CCSD(T) (5%) met our marks. The highest step of one atom's removal didn't predict the measured activation energies of eight whole etches of Si and SiO₂, and missed our mark. Three of those, all by halogens or their atoms, had a stage for which no path to a stable product was found, and the other five were off by 0.8 eV on average (about 80%). These checks, and any counts of repeated searches, are from calculations in our DFT code, another code. The quickest 26 of 28 steps that were searched afresh in both codes had the same sort of outcome, though in one a search found only a part of the path. Their r²SCAN+rVV10 barriers and other energies differed by a mean 0.018 eV (under 2%), and by at most 0.05 eV but for two reaction energies (0.13 and 0.28 eV), whose searches probably found different products. The other 2 weren't compared. RPBE has no dispersion term, so can put a state that dispersion binds, as it does a large adsorbed molecule, far too high. The methods' agreement is therefore also counted without it. A value “on a cluster” is a hybrid's on the slab, corrected to the named method on a cluster that is cut from it, and so isn't independent of that hybrid's."], "members": [{"member": "(OH)", "note": "Its own record lists a doubt.", "r²SCAN+rVV10": 0.85, "HSE06-D3(BJ)": 0.99, "rev-vdW-DF2": 0.94, "RPBE": 1.51, "ωB97M-V on a cluster": 0.88}, {"member": "H", "r²SCAN+rVV10": 0.95, "HSE06-D3(BJ)": 1.05, "rev-vdW-DF2": 1.0, "RPBE": 1.47, "ωB97M-V on a cluster": 0.97}], "agreement": {"margin": 0.03, "all methods but RPBE and ωB97M-V on a cluster": {"on_each_member's_sign": {"agree": 2, "disagree": 0}, "on_each_pair's_order": {"agree": 1, "disagree": 0}}, "all methods": {"on_each_member's_sign": {"agree": 2, "disagree": 0}, "on_each_pair's_order": {"agree": 0, "disagree": 1}}, "HSE06-D3(BJ) against r²SCAN+rVV10": {"on_each_member's_sign": {"agree": 2, "disagree": 0}, "on_each_pair's_order": {"agree": 1, "disagree": 0}, "mean_difference": 0.12, "mean_absolute_difference_as_percent_of_the_mean_size": 13.3, "mean_absolute_difference_in_changes_between_members_as_percent_of_their_mean_size": 40.0}, "rev-vdW-DF2 against r²SCAN+rVV10": {"on_each_member's_sign": {"agree": 2, "disagree": 0}, "on_each_pair's_order": {"agree": 1, "disagree": 0}, "mean_difference": 0.07, "mean_absolute_difference_as_percent_of_the_mean_size": 7.8, "mean_absolute_difference_in_changes_between_members_as_percent_of_their_mean_size": 40.0}, "RPBE against r²SCAN+rVV10": {"on_each_member's_sign": {"agree": 2, "disagree": 0}, "on_each_pair's_order": {"agree": 0, "disagree": 1}, "mean_difference": 0.59, "mean_absolute_difference_as_percent_of_the_mean_size": 65.6, "mean_absolute_difference_in_changes_between_members_as_percent_of_their_mean_size": 140.0}, "ωB97M-V on a cluster against r²SCAN+rVV10": {"on_each_member's_sign": {"agree": 2, "disagree": 0}, "on_each_pair's_order": {"agree": 1, "disagree": 0}, "mean_difference": 0.025, "mean_absolute_difference_as_percent_of_the_mean_size": 2.8, "mean_absolute_difference_in_changes_between_members_as_percent_of_their_mean_size": 10.0}}}]}